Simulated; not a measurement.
{"formula": "Sr2Sn(OH)8", "space_group": "P2_1/c", "property": "infrared spectrum", "method": {"name": "r²SCAN, from the harmonic vibrations at Γ and the Born charges", "program": "dft", "known_error": "In our tests of r²SCAN on 200 measured infrared and Raman lines of 41 crystals, half of the frequencies were within 1.6% and nine in ten within 7%, soft ones worst, but no intensity was compared with a measurement."}, "notes": ["By symmetry, the optical modes are 27Ag + 27Bg, seen in Raman spectra alone; and 29Au + 28Bu, seen in infrared spectra alone.", "Only a few kinds of bond are examined in naming a mode's motion, so it may also stretch others.", "The lines are at their harmonic, transverse frequencies. Stability away from Γ wasn't calculated. Intensities are areas, averaged over directions and for a mole of the formula as it's written. A relative one has the largest as 100, and is null where symmetry forbids the line. Brackets give the direction of the field that is absorbed. Only the main shares of the kinetic energy are given.", "Harmonic stretches of bonds to H lie several per cent above the real ones.", "The values leave out spin–orbit coupling.", "The remaining notes are on the crystal's structure and ground state.", "The gap in r²SCAN is typically 20 to 30% too narrow, by our tests."], "caution": "Some of these results are doubtful; see the notes after them.", "structure": {"cell": {"a": 5.998, "b": 11.065, "c": 6.102, "beta": 112.88}, "sites": [["Sr", "4e", 0.2738, 0.1294, 0.6044], ["Sn", "2a", 0, 0, 0], ["O", "4e", 0.0159, 0.1723, 0.8702], ["O", "4e", 0.1175, 0.5605, 0.2442], ["O", "4e", 0.3524, 0.0268, 0.2402], ["O", "4e", 0.4435, 0.7267, 0.4706], ["H", "4e", 0.144, 0.6997, 0.7365], ["H", "4e", 0.2397, 0.6241, 0.3257], ["H", "4e", 0.3624, 0.7416, 0.0673], ["H", "4e", 0.4231, 0.0858, 0.1686]], "relaxed_in": "r²SCAN", "starting_structure": "a measured one from the Crystallography Open Database"}, "values": {"infrared_active_lines": 57, "strongest_line_cm-1": 3027, "its_intensity_km_per_mol": 2351, "total_intensity_km_per_mol": 12492, "highest_polar_longitudinal_frequency_cm-1": 3768, "lines": [{"frequency_cm-1": 67, "symmetry": "Au (∥ b)", "relative_intensity": 0, "raman_active": false, "kinetic_energy": "Sn 45%, O 28%, Sr 26%"}, {"frequency_cm-1": 75, "symmetry": "Au (∥ b)", "relative_intensity": 0, "raman_active": false, "kinetic_energy": "Sr 48%, Sn 31%, O 19%"}, {"frequency_cm-1": 93, "symmetry": "Ag", "relative_intensity": null, "raman_active": true, "kinetic_energy": "Sr 75%, O 23%"}, {"frequency_cm-1": 99, "symmetry": "Bg", "relative_intensity": null, "raman_active": true, "kinetic_energy": "Sr 88%"}, {"frequency_cm-1": 102, "symmetry": "Ag", "relative_intensity": null, "raman_active": true, "kinetic_energy": "Sr 74%, O 25%"}, {"frequency_cm-1": 106, "symmetry": "Au (∥ b)", "relative_intensity": 0, "raman_active": false, "kinetic_energy": "Sr 52%, Sn 34%"}, {"frequency_cm-1": 107, "symmetry": "Bu (⊥ b)", "relative_intensity": 2, "raman_active": false, "kinetic_energy": "Sr 52%, O 29%, Sn 17%"}, {"frequency_cm-1": 113, "symmetry": "Bu (⊥ b)", "relative_intensity": 1, "raman_active": false, "kinetic_energy": "Sr 48%, O 43%"}, {"frequency_cm-1": 117, "symmetry": "Bu (⊥ b)", "relative_intensity": 0, "raman_active": false, "kinetic_energy": "Sn 71%, O 22%"}, {"frequency_cm-1": 121, "symmetry": "Bg", "relative_intensity": null, "raman_active": true, "kinetic_energy": "Sr 91%"}, {"frequency_cm-1": 121, "symmetry": "Ag", "relative_intensity": null, "raman_active": true, "kinetic_energy": "Sr 75%, O 23%"}, {"frequency_cm-1": 139, "symmetry": "Au (∥ b)", "relative_intensity": 3, "raman_active": false, "kinetic_energy": "Sr 47%, Sn 30%, O 20%"}, {"frequency_cm-1": 143, "symmetry": "Bg", "relative_intensity": null, "raman_active": true, "kinetic_energy": "Sr 93%"}, {"frequency_cm-1": 145, "symmetry": "Ag", "relative_intensity": null, "raman_active": true, "kinetic_energy": "O 76%, Sr 20%", "motion": "shifts OH groups"}, {"frequency_cm-1": 153, "symmetry": "Bu (⊥ b)", "relative_intensity": 5, "raman_active": false, "kinetic_energy": "Sr 49%, Sn 28%, O 22%"}, {"frequency_cm-1": 155, "symmetry": "Au (∥ b)", "relative_intensity": 2, "raman_active": false, "kinetic_energy": "O 42%, Sr 31%, Sn 23%"}, {"frequency_cm-1": 163, "symmetry": "Bg", "relative_intensity": null, "raman_active": true, "kinetic_energy": "O 89%", "motion": "shifts OH groups"}, {"frequency_cm-1": 164, "symmetry": "Ag", "relative_intensity": null, "raman_active": true, "kinetic_energy": "O 79%, Sr 18%", "motion": "shifts OH groups"}, {"frequency_cm-1": 166, "symmetry": "Bu (⊥ b)", "relative_intensity": 15, "raman_active": false, "kinetic_energy": "O 82%", "motion": "shifts OH groups"}, {"frequency_cm-1": 169, "symmetry": "Bu (⊥ b)", "relative_intensity": 1, "raman_active": false, "kinetic_energy": "O 49%, Sr 30%, Sn 17%"}, {"frequency_cm-1": 170, "symmetry": "Au (∥ b)", "relative_intensity": 3, "raman_active": false, "kinetic_energy": "O 56%, Sr 34%", "motion": "shifts OH groups"}, {"frequency_cm-1": 171, "symmetry": "Bg", "relative_intensity": null, "raman_active": true, "kinetic_energy": "O 95%", "motion": "shifts OH groups"}, {"frequency_cm-1": 183, "symmetry": "Ag", "relative_intensity": null, "raman_active": true, "kinetic_energy": "O 83%", "motion": "shifts OH groups"}, {"frequency_cm-1": 186, "symmetry": "Bg", "relative_intensity": null, "raman_active": true, "kinetic_energy": "O 86%", "motion": "shifts OH groups"}, {"frequency_cm-1": 199, "symmetry": "Au (∥ b)", "relative_intensity": 0, "raman_active": false, "kinetic_energy": "O 87%", "motion": "shifts OH groups"}, {"frequency_cm-1": 203, "symmetry": "Ag", "relative_intensity": null, "raman_active": true, "kinetic_energy": "O 96%", "motion": "shifts OH groups"}, {"frequency_cm-1": 222, "symmetry": "Bg", "relative_intensity": null, "raman_active": true, "kinetic_energy": "O 94%", "motion": "shifts OH groups"}, {"frequency_cm-1": 227, "symmetry": "Ag", "relative_intensity": null, "raman_active": true, "kinetic_energy": "O 93%", "motion": "shifts OH groups"}, {"frequency_cm-1": 228, "symmetry": "Bu (⊥ b)", "relative_intensity": 1, "raman_active": false, "kinetic_energy": "O 85%", "motion": "shifts OH groups"}, {"frequency_cm-1": 229, "symmetry": "Au (∥ b)", "relative_intensity": 4, "raman_active": false, "kinetic_energy": "O 87%", "motion": "shifts OH groups"}, {"frequency_cm-1": 246, "symmetry": "Au (∥ b)", "relative_intensity": 0, "raman_active": false, "kinetic_energy": "O 87%", "motion": "shifts OH groups"}, {"frequency_cm-1": 248, "symmetry": "Bg", "relative_intensity": null, "raman_active": true, "kinetic_energy": "O 92%", "motion": "shifts OH groups"}, {"frequency_cm-1": 249, "symmetry": "Bu (⊥ b)", "relative_intensity": 2, "raman_active": false, "kinetic_energy": "O 85%", "motion": "shifts OH groups"}, {"frequency_cm-1": 260, "symmetry": "Bu (⊥ b)", "relative_intensity": 6, "raman_active": false, "kinetic_energy": "O 81%", "motion": "shifts OH groups"}, {"frequency_cm-1": 264, "symmetry": "Au (∥ b)", "relative_intensity": 9, "raman_active": false, "kinetic_energy": "O 82%", "motion": "shifts OH groups"}, {"frequency_cm-1": 265, "symmetry": "Bu (⊥ b)", "relative_intensity": 19, "raman_active": false, "kinetic_energy": "O 83%", "motion": "shifts OH groups"}, {"frequency_cm-1": 274, "symmetry": "Ag", "relative_intensity": null, "raman_active": true, "kinetic_energy": "O 83%", "motion": "shifts OH groups"}, {"frequency_cm-1": 276, "symmetry": "Au (∥ b)", "relative_intensity": 0, "raman_active": false, "kinetic_energy": "O 76%, Sn 18%", "motion": "shifts OH groups"}, {"frequency_cm-1": 283, "symmetry": "Bg", "relative_intensity": null, "raman_active": true, "kinetic_energy": "O 90%", "motion": "shifts OH groups"}, {"frequency_cm-1": 289, "symmetry": "Bu (⊥ b)", "relative_intensity": 7, "raman_active": false, "kinetic_energy": "O 78%", "motion": "shifts OH groups"}, {"frequency_cm-1": 299, "symmetry": "Ag", "relative_intensity": null, "raman_active": true, "kinetic_energy": "O 85%", "motion": "shifts OH groups"}, {"frequency_cm-1": 313, "symmetry": "Au (∥ b)", "relative_intensity": 5, "raman_active": false, "kinetic_energy": "O 85%", "motion": "shifts OH groups"}, {"frequency_cm-1": 319, "symmetry": "Bg", "relative_intensity": null, "raman_active": true, "kinetic_energy": "O 94%", "motion": "shifts OH groups"}, {"frequency_cm-1": 320, "symmetry": "Ag", "relative_intensity": null, "raman_active": true, "kinetic_energy": "O 93%", "motion": "shifts OH groups"}, {"frequency_cm-1": 325, "symmetry": "Au (∥ b)", "relative_intensity": 4, "raman_active": false, "kinetic_energy": "O 85%", "motion": "shifts OH groups"}, {"frequency_cm-1": 336, "symmetry": "Bg", "relative_intensity": null, "raman_active": true, "kinetic_energy": "O 86%", "motion": "shifts OH groups"}, {"frequency_cm-1": 352, "symmetry": "Bu (⊥ b)", "relative_intensity": 2, "raman_active": false, "kinetic_energy": "O 85%", "motion": "shifts OH groups"}, {"frequency_cm-1": 362, "symmetry": "Au (∥ b)", "relative_intensity": 0, "raman_active": false, "kinetic_energy": "O 90%", "motion": "shifts OH groups"}, {"frequency_cm-1": 375, "symmetry": "Bu (⊥ b)", "relative_intensity": 0, "raman_active": false, "kinetic_energy": "O 90%", "motion": "shifts OH groups"}, {"frequency_cm-1": 379, "symmetry": "Ag", "relative_intensity": null, "raman_active": true, "kinetic_energy": "O 88%", "motion": "shifts OH groups"}, {"frequency_cm-1": 379, "symmetry": "Bg", "relative_intensity": null, "raman_active": true, "kinetic_energy": "O 93%", "motion": "shifts OH groups"}, {"frequency_cm-1": 437, "symmetry": "Ag", "relative_intensity": null, "raman_active": true, "kinetic_energy": "O 93%", "motion": "shifts OH groups"}, {"frequency_cm-1": 448, "symmetry": "Bg", "relative_intensity": null, "raman_active": true, "kinetic_energy": "O 97%", "motion": "shifts OH groups"}, {"frequency_cm-1": 458, "symmetry": "Ag", "relative_intensity": null, "raman_active": true, "kinetic_energy": "O 87%", "motion": "shifts OH groups"}, {"frequency_cm-1": 460, "symmetry": "Au (∥ b)", "relative_intensity": 20, "raman_active": false, "kinetic_energy": "H 61%, O 34%", "motion": "turns OH groups"}, {"frequency_cm-1": 468, "symmetry": "Bu (⊥ b)", "relative_intensity": 6, "raman_active": false, "kinetic_energy": "H 62%, O 33%", "motion": "turns OH groups"}, {"frequency_cm-1": 469, "symmetry": "Bg", "relative_intensity": null, "raman_active": true, "kinetic_energy": "O 87%", "motion": "shifts OH groups"}, {"frequency_cm-1": 494, "symmetry": "Au (∥ b)", "relative_intensity": 0, "raman_active": false, "kinetic_energy": "O 74%", "motion": "shifts OH groups"}, {"frequency_cm-1": 499, "symmetry": "Bu (⊥ b)", "relative_intensity": 10, "raman_active": false, "kinetic_energy": "O 78%, Sn 16%", "motion": "shifts OH groups"}, {"frequency_cm-1": 503, "symmetry": "Ag", "relative_intensity": null, "raman_active": true, "kinetic_energy": "H 75%, O 25%", "motion": "turns OH groups"}, {"frequency_cm-1": 511, "symmetry": "Au (∥ b)", "relative_intensity": 0, "raman_active": false, "kinetic_energy": "O 68%, H 21%", "motion": "shifts OH groups"}, {"frequency_cm-1": 511, "symmetry": "Bg", "relative_intensity": null, "raman_active": true, "kinetic_energy": "H 80%, O 18%", "motion": "turns OH groups"}, {"frequency_cm-1": 525, "symmetry": "Bu (⊥ b)", "relative_intensity": 7, "raman_active": false, "kinetic_energy": "O 63%, H 28%", "motion": "shifts OH groups"}, {"frequency_cm-1": 527, "symmetry": "Au (∥ b)", "relative_intensity": 0, "raman_active": false, "kinetic_energy": "O 80%", "motion": "shifts OH groups"}, {"frequency_cm-1": 530, "symmetry": "Bu (⊥ b)", "relative_intensity": 0, "raman_active": false, "kinetic_energy": "O 74%, Sn 15%", "motion": "shifts OH groups"}, {"frequency_cm-1": 544, "symmetry": "Bg", "relative_intensity": null, "raman_active": true, "kinetic_energy": "O 95%", "motion": "shifts OH groups"}, {"frequency_cm-1": 548, "symmetry": "Ag", "relative_intensity": null, "raman_active": true, "kinetic_energy": "O 97%", "motion": "shifts OH groups"}, {"frequency_cm-1": 585, "symmetry": "Au (∥ b)", "relative_intensity": 2, "raman_active": false, "kinetic_energy": "H 90%", "motion": "turns OH groups"}, {"frequency_cm-1": 586, "symmetry": "Bu (⊥ b)", "relative_intensity": 24, "raman_active": false, "kinetic_energy": "H 92%", "motion": "turns OH groups"}, {"frequency_cm-1": 588, "symmetry": "Bg", "relative_intensity": null, "raman_active": true, "kinetic_energy": "H 90%", "motion": "turns OH groups"}, {"frequency_cm-1": 594, "symmetry": "Ag", "relative_intensity": null, "raman_active": true, "kinetic_energy": "H 97%", "motion": "turns OH groups"}, {"frequency_cm-1": 656, "symmetry": "Au (∥ b)", "relative_intensity": 0, "raman_active": false, "kinetic_energy": "H 93%", "motion": "turns OH groups"}, {"frequency_cm-1": 685, "symmetry": "Bg", "relative_intensity": null, "raman_active": true, "kinetic_energy": "H 95%", "motion": "turns OH groups"}, {"frequency_cm-1": 712, "symmetry": "Bu (⊥ b)", "relative_intensity": 9, "raman_active": false, "kinetic_energy": "H 95%", "motion": "turns OH groups"}, {"frequency_cm-1": 724, "symmetry": "Ag", "relative_intensity": null, "raman_active": true, "kinetic_energy": "H 95%", "motion": "turns OH groups"}, {"frequency_cm-1": 836, "symmetry": "Bu (⊥ b)", "relative_intensity": 6, "raman_active": false, "kinetic_energy": "H 97%", "motion": "turns OH groups"}, {"frequency_cm-1": 839, "symmetry": "Ag", "relative_intensity": null, "raman_active": true, "kinetic_energy": "H 97%", "motion": "turns OH groups"}, {"frequency_cm-1": 842, "symmetry": "Au (∥ b)", "relative_intensity": 6, "raman_active": false, "kinetic_energy": "H 96%", "motion": "turns OH groups"}, {"frequency_cm-1": 847, "symmetry": "Bg", "relative_intensity": null, "raman_active": true, "kinetic_energy": "H 96%", "motion": "turns OH groups"}, {"frequency_cm-1": 898, "symmetry": "Bu (⊥ b)", "relative_intensity": 7, "raman_active": false, "kinetic_energy": "H 96%", "motion": "turns OH groups"}, {"frequency_cm-1": 900, "symmetry": "Au (∥ b)", "relative_intensity": 8, "raman_active": false, "kinetic_energy": "H 96%", "motion": "turns OH groups"}, {"frequency_cm-1": 912, "symmetry": "Bg", "relative_intensity": null, "raman_active": true, "kinetic_energy": "H 95%", "motion": "turns OH groups"}, {"frequency_cm-1": 918, "symmetry": "Ag", "relative_intensity": null, "raman_active": true, "kinetic_energy": "H 94%", "motion": "turns OH groups"}, {"frequency_cm-1": 938, "symmetry": "Ag", "relative_intensity": null, "raman_active": true, "kinetic_energy": "H 96%", "motion": "turns OH groups"}, {"frequency_cm-1": 963, "symmetry": "Bu (⊥ b)", "relative_intensity": 9, "raman_active": false, "kinetic_energy": "H 94%", "motion": "turns OH groups"}, {"frequency_cm-1": 979, "symmetry": "Bg", "relative_intensity": null, "raman_active": true, "kinetic_energy": "H 93%", "motion": "turns OH groups"}, {"frequency_cm-1": 980, "symmetry": "Au (∥ b)", "relative_intensity": 7, "raman_active": false, "kinetic_energy": "H 93%", "motion": "turns OH groups"}, {"frequency_cm-1": 1065, "symmetry": "Au (∥ b)", "relative_intensity": 0, "raman_active": false, "kinetic_energy": "H 97%", "motion": "turns OH groups"}, {"frequency_cm-1": 1068, "symmetry": "Bg", "relative_intensity": null, "raman_active": true, "kinetic_energy": "H 96%", "motion": "turns OH groups"}, {"frequency_cm-1": 1075, "symmetry": "Bu (⊥ b)", "relative_intensity": 4, "raman_active": false, "kinetic_energy": "H 95%", "motion": "turns OH groups"}, {"frequency_cm-1": 1083, "symmetry": "Ag", "relative_intensity": null, "raman_active": true, "kinetic_energy": "H 96%", "motion": "turns OH groups"}, {"frequency_cm-1": 1237, "symmetry": "Bg", "relative_intensity": null, "raman_active": true, "kinetic_energy": "H 96%", "motion": "turns OH groups"}, {"frequency_cm-1": 1242, "symmetry": "Ag", "relative_intensity": null, "raman_active": true, "kinetic_energy": "H 96%", "motion": "turns OH groups"}, {"frequency_cm-1": 1243, "symmetry": "Au (∥ b)", "relative_intensity": 0, "raman_active": false, "kinetic_energy": "H 96%", "motion": "turns OH groups"}, {"frequency_cm-1": 1249, "symmetry": "Bu (⊥ b)", "relative_intensity": 8, "raman_active": false, "kinetic_energy": "H 96%", "motion": "turns OH groups"}, {"frequency_cm-1": 3027, "symmetry": "Au (∥ b)", "relative_intensity": 100, "raman_active": false, "kinetic_energy": "H 93%", "motion": "stretches O–H"}, {"frequency_cm-1": 3042, "symmetry": "Ag", "relative_intensity": null, "raman_active": true, "kinetic_energy": "H 93%", "motion": "stretches O–H"}, {"frequency_cm-1": 3052, "symmetry": "Bu (⊥ b)", "relative_intensity": 82, "raman_active": false, "kinetic_energy": "H 93%", "motion": "stretches O–H"}, {"frequency_cm-1": 3054, "symmetry": "Bg", "relative_intensity": null, "raman_active": true, "kinetic_energy": "H 93%", "motion": "stretches O–H"}, {"frequency_cm-1": 3538, "symmetry": "Au (∥ b)", "relative_intensity": 14, "raman_active": false, "kinetic_energy": "H 94%", "motion": "stretches O–H"}, {"frequency_cm-1": 3541, "symmetry": "Bu (⊥ b)", "relative_intensity": 67, "raman_active": false, "kinetic_energy": "H 94%", "motion": "stretches O–H"}, {"frequency_cm-1": 3542, "symmetry": "Ag", "relative_intensity": null, "raman_active": true, "kinetic_energy": "H 94%", "motion": "stretches O–H"}, {"frequency_cm-1": 3542, "symmetry": "Bg", "relative_intensity": null, "raman_active": true, "kinetic_energy": "H 94%", "motion": "stretches O–H"}, {"frequency_cm-1": 3658, "symmetry": "Au (∥ b)", "relative_intensity": 17, "raman_active": false, "kinetic_energy": "H 94%", "motion": "stretches O–H"}, {"frequency_cm-1": 3660, "symmetry": "Ag", "relative_intensity": null, "raman_active": true, "kinetic_energy": "H 94%", "motion": "stretches O–H"}, {"frequency_cm-1": 3660, "symmetry": "Bg", "relative_intensity": null, "raman_active": true, "kinetic_energy": "H 94%", "motion": "stretches O–H"}, {"frequency_cm-1": 3663, "symmetry": "Bu (⊥ b)", "relative_intensity": 15, "raman_active": false, "kinetic_energy": "H 94%", "motion": "stretches O–H"}, {"frequency_cm-1": 3753, "symmetry": "Bu (⊥ b)", "relative_intensity": 10, "raman_active": false, "kinetic_energy": "H 94%", "motion": "stretches O–H"}, {"frequency_cm-1": 3753, "symmetry": "Ag", "relative_intensity": null, "raman_active": true, "kinetic_energy": "H 94%", "motion": "stretches O–H"}, {"frequency_cm-1": 3768, "symmetry": "Bg", "relative_intensity": null, "raman_active": true, "kinetic_energy": "H 94%", "motion": "stretches O–H"}, {"frequency_cm-1": 3768, "symmetry": "Au (∥ b)", "relative_intensity": 0, "raman_active": false, "kinetic_energy": "H 94%", "motion": "stretches O–H"}]}, "ground_state": {"method": "r²SCAN", "program": "dft", "energy_above_hull_meV_per_atom": 0, "magnetic_order": "none"}, "notes_on_the_results": {"notes": ["The second strongest line, at 3052 cm⁻¹, is 82% as strong as the strongest, so a small error could make them change places.", "The Born charges, as means over directions and each element's atoms, are 2.44 for Sr, 3.71 for Sn, −1.55 for O and 0.48 for H. A line's dipole needn't follow from the mean Born charges, since their principal values run from −1.96 to −1.14 for O and from 0.21 to 1.45 for H.", "The remaining notes are on the crystal's structure and ground state.", "Learned potentials relaxed some other structures of this formula and put them higher, and DFT didn't calculate them, so one may still be lower."]}, "run_times": {"this_property": ["r²SCAN DFPT Γ-point phonons, permittivity and Born charges with their ground state (38 atoms, 24 k-points, further k-points of its own for the field's response): 2.3 min on 16 vCPUs (Intel Xeon)."]}}